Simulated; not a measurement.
{"conductor": "IrSi (MnP type)", "space_group": "Pnma (62)", "shape": "a free-standing (001) film with both faces ending in Si that, as cut, lies 0.89 Å above the next layer, of Ir", "atoms_in_the_bare_cut's_repeat": "Ir12Si12", "nominal_thickness_nm_at_r²SCAN's_lattice": 1.88, "series": ["The (001) films of IrSi (MnP type) with both faces ending in Si that, as cut, lies 0.89 Å above the next layer, of Ir", "Conductors' bare films of about 1.8 nm in thickness"], "about": "The ballistic conductance counts the channels that are open along the current, with the atoms at rest. It's the most that this perfect periodic structure could pass, with ideal contacts, and isn't a resistivity: a real line conducts far less once it's longer than a mean free path, and roughness can scatter its surface's states most.", "method": "Plane-wave PAW DFT in VASP, in r²SCAN, PBEsol, RPBE and PBEsol+SOC, at 450 eV, with the datasets Si and Ir, about 15 Å of vacuum and no dipole correction. The structure is r²SCAN's, and in PBEsol and RPBE it's scaled evenly to that method's own bulk volume, without being relaxed again. PBEsol+SOC adds spin–orbit coupling to PBEsol's converged potential, without further self-consistency. The self-consistent run, which gives the work function, has a Gaussian smearing of 0.06 eV, and k-points that span 60 Å or more. In its fixed potential we took the bands and their slopes at 126 k-points in r²SCAN. Our own script then continued each level linearly across its cell of that mesh, found the chemical potential at 300 K, and averaged the number of open channels over the electrons' energies. The bulk's values are calculated likewise, along the same direction. The nominal thickness is that of a layer that holds the conductor's atoms at the bulk's mean volume for an atom. The excess energy is at 0 K, over as much of the bulk crystal as its atoms make. 1 fΩ m² is 10⁻¹⁵ Ω m², and one quantum is 77.5 µS.", "structure_found_by": "It's a flat cut through the crystal. It keeps r²SCAN's bulk lattice along its plane, in the shortest repeat. PBEsol relaxed all its atoms, both as cut and from a shaken start with no symmetry. The shaken one ended no lower, to within 8 meV, so r²SCAN then relaxed the other. Longer repeats and other packings weren't searched, so it needn't be the lowest form, and a real film might reconstruct or break up. r²SCAN's relaxation has 0.1 eV of smearing, and k-points that span 40 Å or more. With those it also tried a start with parallel moments and one with mixed signs. No moment of 0.1 μB stayed that lowers the cell by 3 meV, so the final runs start with no spin.", "tests": "Our sums gave free electrons' exact conductance within 1% in one, two and three dimensions, but they can miscount at a node or a small gap, usually upwards, unless the mesh there is very fine. Several metals' bulk conductances are within about 1% of those that a second code, our DFT code, gave by another method, and CoSi's and CuAl2's within 3%. A finer mesh moved most tested bulks' by at most about 1%. In seven films, of Cu, Ru, Mo, NiAl, MoP, CoSi and NbAs, a cutoff of 600 eV, 5 Å more vacuum, denser k-points or a finer mesh for the bands moved r²SCAN's conductance by at most 1.1%, its excess energy by 0.4% and its work function by 0.03 eV (0.7%). ", "lab_check": "The conductance hasn't been checked against measurements. The work functions missed our check, on 24 clean faces of ten elements, in films of 1.5 nm or more, against Derry, Kern and Worth's recommended values (as arXiv:1902.07811 quotes them). On average r²SCAN's were 0.28 eV (5.9%) off, PBEsol's 0.20 eV (4.2%) and RPBE's 0.41 eV (8.7%), mostly too low, where our mark was 5%. Their changes between faces were 38 to 43% off, against a mark of 35%, though about 89% had the right sign.", "results": {"r²SCAN": {"ballistic_conductance_along": {"[010]": {"in_quanta_of_2e2_over_h_per_nm_of_width": 15.2, "per_area_of_the_cross_section_per_fOhm_m2": 0.624, "the_bulk's_per_fOhm_m2": 0.681, "over_the_bulk's": 0.917, "quanta_with_the_chemical_potential_shifted_by_eV": {"-0.2": 14.1, "-0.1": 14.2, "+0.1": 15.4, "+0.2": 15.7}, "conductivity_over_the_bulk's_if_all_states_had_one_lifetime": 0.754}, "[100]": {"in_quanta_of_2e2_over_h_per_nm_of_width": 3.75, "per_area_of_the_cross_section_per_fOhm_m2": 0.154, "the_bulk's_per_fOhm_m2": 0.188, "over_the_bulk's": 0.821, "quanta_with_the_chemical_potential_shifted_by_eV": {"-0.2": 4.19, "-0.1": 4.38, "+0.1": 3.29, "+0.2": 3.32}, "conductivity_over_the_bulk's_if_all_states_had_one_lifetime": 0.531}}, "density_of_states_at_the_chemical_potential_per_eV_and_atom_of_the_conductor": 0.384, "the_bulk's_density_of_states": 0.323, "work_function_eV": 4.86, "excess_energy_eV_per_atom": 0.224, "excess_energy_per_nominal_surface_J_m2": 2.38}, "PBEsol": {"lengths_scaled_by": 0.9965, "ballistic_conductance_along": {"[010]": {"in_quanta_of_2e2_over_h_per_nm_of_width": 15.8, "per_area_of_the_cross_section_per_fOhm_m2": 0.651, "the_bulk's_per_fOhm_m2": 0.693, "over_the_bulk's": 0.939, "quanta_with_the_chemical_potential_shifted_by_eV": {"-0.2": 13.8, "-0.1": 14.7, "+0.1": 15.6, "+0.2": 15.8}, "conductivity_over_the_bulk's_if_all_states_had_one_lifetime": 0.772}, "[100]": {"in_quanta_of_2e2_over_h_per_nm_of_width": 3.87, "per_area_of_the_cross_section_per_fOhm_m2": 0.16, "the_bulk's_per_fOhm_m2": 0.2, "over_the_bulk's": 0.799, "quanta_with_the_chemical_potential_shifted_by_eV": {"-0.2": 4.3, "-0.1": 4.61, "+0.1": 3.29, "+0.2": 3.34}, "conductivity_over_the_bulk's_if_all_states_had_one_lifetime": 0.507}}, "density_of_states_at_the_chemical_potential_per_eV_and_atom_of_the_conductor": 0.419, "the_bulk's_density_of_states": 0.352, "work_function_eV": 4.86, "excess_energy_eV_per_atom": 0.231, "excess_energy_per_nominal_surface_J_m2": 2.48}, "RPBE": {"lengths_scaled_by": 1.0094, "ballistic_conductance_along": {"[010]": {"in_quanta_of_2e2_over_h_per_nm_of_width": 15.1, "per_area_of_the_cross_section_per_fOhm_m2": 0.615, "the_bulk's_per_fOhm_m2": 0.676, "over_the_bulk's": 0.91, "quanta_with_the_chemical_potential_shifted_by_eV": {"-0.2": 13.3, "-0.1": 14.3, "+0.1": 15.3, "+0.2": 15.6}, "conductivity_over_the_bulk's_if_all_states_had_one_lifetime": 0.747}, "[100]": {"in_quanta_of_2e2_over_h_per_nm_of_width": 3.86, "per_area_of_the_cross_section_per_fOhm_m2": 0.157, "the_bulk's_per_fOhm_m2": 0.197, "over_the_bulk's": 0.798, "quanta_with_the_chemical_potential_shifted_by_eV": {"-0.2": 4.21, "-0.1": 4.57, "+0.1": 3.3, "+0.2": 3.37}, "conductivity_over_the_bulk's_if_all_states_had_one_lifetime": 0.519}}, "density_of_states_at_the_chemical_potential_per_eV_and_atom_of_the_conductor": 0.437, "the_bulk's_density_of_states": 0.371, "work_function_eV": 4.71, "excess_energy_eV_per_atom": 0.189, "excess_energy_per_nominal_surface_J_m2": 1.98}, "PBEsol+SOC": {"lengths_scaled_by": 0.9965, "ballistic_conductance_along": {"[010]": {"in_quanta_of_2e2_over_h_per_nm_of_width": 15.1, "per_area_of_the_cross_section_per_fOhm_m2": 0.624, "the_bulk's_per_fOhm_m2": 0.68, "over_the_bulk's": 0.918, "quanta_with_the_chemical_potential_shifted_by_eV": {"-0.2": 12.1, "-0.1": 14.4, "+0.1": 15.5, "+0.2": 15.6}, "conductivity_over_the_bulk's_if_all_states_had_one_lifetime": 0.75}, "[100]": {"in_quanta_of_2e2_over_h_per_nm_of_width": 4.04, "per_area_of_the_cross_section_per_fOhm_m2": 0.167, "the_bulk's_per_fOhm_m2": 0.193, "over_the_bulk's": 0.864, "quanta_with_the_chemical_potential_shifted_by_eV": {"-0.2": 4.05, "-0.1": 4.55, "+0.1": 3.4, "+0.2": 3.44}, "conductivity_over_the_bulk's_if_all_states_had_one_lifetime": 0.569}}, "density_of_states_at_the_chemical_potential_per_eV_and_atom_of_the_conductor": 0.433, "the_bulk's_density_of_states": 0.356}}, "agreement_on_the_conductance_per_area": {"[010]": {"range_across_methods_as_percent_of_their_mean": 6, "it_is": "below the bulk's in every method"}, "[100]": {"range_across_methods_as_percent_of_their_mean": 8, "it_is": "below the bulk's in every method"}}, "inside_the_film": {"about": "In r²SCAN. The shares of the conductance along [010] weigh each state by its projections on the atoms' spheres, which favour d orbitals.", "layers": 24, "spacings_of_the_top_layers_in_the_bulk_and_here_A": [[0.894, 0.787], [0.559, 0.441], [0.894, 0.948]], "percent_of_the_conductance_by_layer_from_the_top": [["Si", 1.9], ["Ir", 6.3], ["Ir", 11.7], ["Si", 1.0], ["Si", 0.8], ["Ir", 6.0], ["Ir", 8.2], ["Si", 0.6], ["Si", 0.5], ["Ir", 5.9], ["Ir", 6.6], ["Si", 0.4], ["Si", 0.4], ["Ir", 6.6], ["Ir", 5.9], ["Si", 0.5], ["Si", 0.6], ["Ir", 8.2], ["Ir", 6.0], ["Si", 0.8], ["Si", 1.0], ["Ir", 11.7], ["Ir", 6.3], ["Si", 1.9]]}, "structure_in_r²SCAN": {"repeat_A": [[3.2566, 0.0, 0.0], [0.0, 5.5489, 0.0]], "currents'_directions": {"[010]": [1.0, 0.0, 0.0], "[100]": [0.0, -1.0, 0.0]}, "atoms_A": [["Si", 4.071, -1.193, 7.681], ["Ir", 2.442, -2.775, 8.467], ["Ir", 2.442, 0.048, 8.908], ["Si", 4.071, -3.809, 9.856], ["Si", 2.442, -1.73, 10.615], ["Ir", 4.071, -0.017, 11.514], ["Ir", 4.071, -2.781, 12.059], ["Si", 2.442, -4.542, 12.969], ["Si", 4.071, -1.02, 13.774], ["Ir", 2.442, -2.776, 14.647], ["Ir", 2.442, 0.0, 15.203], ["Si", 4.071, -3.781, 16.103], ["Si", 2.442, -1.768, 16.897], ["Ir", 4.071, 0.0, 17.797], ["Ir", 4.071, -2.773, 18.353], ["Si", 2.442, -4.529, 19.226], ["Si", 4.071, -1.007, 20.031], ["Ir", 2.442, -2.768, 20.941], ["Ir", 2.442, 0.017, 21.486], ["Si", 4.071, -3.819, 22.385], ["Si", 2.442, -1.74, 23.144], ["Ir", 4.071, -0.048, 24.092], ["Ir", 4.071, -2.774, 24.533], ["Si", 2.442, -4.355, 25.319]]}, "run_times": ["r²SCAN relaxation of a bulk crystal, in VASP, 2 runs (8 atoms): 68 to 396 s each on 16 vCPUs (AMD EPYC).", "r²SCAN bands of a bulk crystal, in VASP (8 atoms): 623 s on 32 vCPUs (AMD EPYC).", "PBEsol relaxation of a bulk crystal, in VASP, 2 runs (8 atoms): 51 to 245 s each on 16 vCPUs (AMD EPYC).", "PBEsol bands of a bulk crystal, in VASP (8 atoms): 391 s on 32 vCPUs (AMD EPYC).", "RPBE relaxation of a bulk crystal, in VASP, 2 runs (8 atoms): 37 to 242 s each on 16 vCPUs (AMD EPYC).", "RPBE bands of a bulk crystal, in VASP (8 atoms): 320 s on 32 vCPUs (AMD EPYC).", "PBEsol bands with spin–orbit coupling of a bulk crystal, in VASP (8 atoms): 1,345 s on 32 vCPUs (Intel Xeon).", "PBEsol relaxation of a film, in VASP, 2 runs (24 atoms): 484 to 1,578 s each on 32 vCPUs (Intel Xeon).", "r²SCAN relaxation of a film, in VASP (24 atoms): 1,788 s on 32 vCPUs (AMD EPYC).", "r²SCAN single point of a film, in VASP, 2 runs (24 atoms): 1,130 to 1,169 s each on 32 vCPUs (AMD EPYC).", "r²SCAN bands of a film, in VASP (24 atoms): 1,912 s on 32 vCPUs (AMD EPYC).", "r²SCAN single point of a bulk crystal, in VASP (8 atoms): 262 s on 16 vCPUs (AMD EPYC).", "PBEsol bands of a film, in VASP (24 atoms): 1,033 s on 32 vCPUs (Intel Xeon).", "PBEsol single point of a bulk crystal, in VASP (8 atoms): 158 s on 16 vCPUs (AMD EPYC).", "RPBE bands of a film, in VASP (24 atoms): 1,098 s on 32 vCPUs (Intel Xeon).", "RPBE single point of a bulk crystal, in VASP (8 atoms): 130 s on 16 vCPUs (AMD EPYC).", "PBEsol bands with spin–orbit coupling of a film, in VASP (24 atoms): 3,904 s on 32 vCPUs (AMD EPYC)."]}